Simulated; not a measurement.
{"capacitor": "A film of polar (Pca2₁) Hf₀.₅Zr₀.₅O₂ (001), 8 cation planes thick, at the polar bulk's lattice, on Ti-ended TiN(111) and under W-ended WN(0001)", "model": "It's a periodic stack at 0 K, which starts as one domain with abrupt, coherent interfaces, though the search may move their outermost anions. The two electrodes' slabs touch across the cell's boundary, which shorts the capacitor. The cell's area is 79.2 Å², each plane has 6 of the film's cations, and the electrodes are strained onto it. The alloy is one ordered arrangement, with the same composition in every layer, so its gap can differ from a random alloy's. Unless a change is named, the film starts stoichiometric, with each face ending in half of a plane of O, one for each outermost cation. Polarisation is counted from the cubic fluorite's, with every O kept between its two planes of cations.", "method": "Plane-wave PAW DFT in VASP 6.6.1 at 520 eV, with 2 irreducible k-points, Gaussian smearing of 0.15 eV and no spin. For each face the learned potential PET-MAD proposed structures, from a basin-hopping search of the registry and the outermost atoms' places, at one orientation of the electrode. Where it found several low ones, they were ranked by three DFT steps each, in a film of 6 cation planes whose middle was held as in the bulk. PET-MAD alone chose the two electrodes' registry on each other. The whole stack's atoms and its third cell vector were then relaxed in r²SCAN+rVV10, with PET-MAD proposing the steps. Every other method is a single point on that structure. A barrier is the distance from the Fermi level to the film's band edge, extrapolated to its outermost cations along the straight line of the electrostatic potential at its middle's atoms, whose slope is the field. In a polar (001) fluorite that line is fitted with a tail from each face, which falls to 31% a plane, so its field is the one that the middle would have without the faces' distortions. r²SCAN+rVV10's edges are those of a crystal that repeats the film's middle, on a Γ-centred mesh and without spin–orbit coupling. Each other method's edges are those, moved by its difference from r²SCAN+rVV10 in the bulk. r²SCAN+rVV10, PBEsol, LDA and RPBE, whose gaps are too small, are each self-consistent in the whole stack, as is TASK, whose gap is wider. The values with HSE06's edges keep r²SCAN+rVV10's potential and Fermi level in the stack. The polarisation is the Berry phase of the crystal that repeats the middle, and the displacement field adds the electrons' response to the film's field, by PBEsol's optical permittivity. A layer's offset is null where it lacks a fifth or more of the bulk's anions. A contact is a pair within 1.2 times the sum of its covalent radii, and isn't a bond where anions lie between two metals.", "known_errors": "These ideal interfaces miss our marks against measured ones, which are rough, oxidised and full of defects. Our 52 barriers with HSE06's edges are a mean of 0.6 eV (28%) off, counting three that we couldn't calculate as wholly wrong, and their changes between electrodes 0.47 eV (94%), with 71% of signs right. In GaN the Fermi level always came out too near the valence band, by up to 1.2 eV. In our own tests, HSE06 in the whole stack differed from its edges alone by a mean of 0.15 eV, and by up to 0.7 (25%). An electrode twice as thick moved two stacks' barriers by up to 0.07 eV (3%), and Quantum ESPRESSO matched VASP's PBEsol barriers to a mean of 0.01 eV (under 1%). The barriers' changes on switching also miss our mark. Eight are a mean of 0.7 eV (130%) from measured ones, which is worse than guessing no change. SrRuO₃'s screening length on BaTiO₃ is 2.1 and 3.4 times two measured ones. An electrode twice as thick moved two stacks' changes by 0.05 eV (14 and 10%). The four built-in voltages that we checked against measurements were a mean of 1.3 V (about 190%) off, and two had the wrong sign. These energies have no measured values to be checked against. Faces of nearly the same energy can have very different barriers, and the search can miss a lower one. Between HfO₂, Hf₀.₅Zr₀.₅O₂ and ZrO₂ on one electrode, beyond the usual shift between those films, 30% of the barriers differed by over 0.25 eV (14% of their mean), and the worst by 2.5 eV, which can reverse the change on switching. So such a difference may come from the face that was found, and not from the film or electrode.", "numerical_checks": {"polarised_upwards": "The relaxation took 11 DFT points, and left a largest force of 0.027 eV/Å. With the faces' tails fitted, r²SCAN+rVV10's voltage across the film, as the top's barrier less the bottom's, is 1.06 V, where a plain line gives 0.82. A single point with spin ended with moments of up to 0.30 µB, on Ti, and an energy 0.062 eV a cell lower. A finer k-mesh moves PBEsol's barriers by up to 0.013 eV (0.3% of its gap), and the voltage across the film from 0.964 to 0.960 V (by 0%). Spin moves r²SCAN+rVV10's barriers by up to 0.012 eV (0.3% of its gap), and the voltage across the film from 1.063 to 1.049 V (by 1%).", "polarised_downwards": "The relaxation took 16 DFT points, and left a largest force of 0.026 eV/Å. With the faces' tails fitted, r²SCAN+rVV10's voltage across the film, as the top's barrier less the bottom's, is 0.70 V, where a plain line gives 0.49. A single point with spin ended with moments of up to 0.27 µB, on Ti, and an energy 0.047 eV a cell lower. A finer k-mesh moves PBEsol's barriers by up to 0.021 eV (0.5% of its gap), and the voltage across the film from 0.591 to 0.612 V (by 4%). Spin moves r²SCAN+rVV10's barriers by up to 0.016 eV (0.4% of its gap), and the voltage across the film from 0.698 to 0.718 V (by 3%)."}, "doubts": ["Some of these results are doubtful; see the notes after them."], "the_film's_bulk": {"lattice": "stress-free", "atoms_in_its_cell": 12, "that_cell's_r²SCAN+rVV10_edges_A": [5.245, 5.035, 5.057], "angles_deg": [90.0, 90.0, 90.0], "gaps_eV": {"r²SCAN+rVV10": 4.59, "PBEsol": 4.03, "LDA": 3.97, "RPBE": 4.14, "TASK": 5.33, "HSE06": 5.75}, "the_polar_phase's_r²SCAN+rVV10_polarisation_across_the_film_uC_per_cm2": 54.7, "its_PBEsol_optical_permittivity": 5.22}, "the_bottom_electrode": {"crystal": "rock-salt TiN", "face": "Ti-ended TiN(111)", "r²SCAN+rVV10_bulk_a_b_c_A": [4.222, 4.222, 4.222], "principal_strains_to_fit_the_film_percent": [1.4, 1.2], "atomic_planes": 7, "atoms_in_its_first_plane": {"Ti": 10}}, "the_top_electrode": {"crystal": "NiAs-type WN", "face": "W-ended WN(0001)", "r²SCAN+rVV10_bulk_a_b_c_A": [2.826, 2.826, 5.783], "principal_strains_to_fit_the_film_percent": [2.9, -7.2], "atomic_planes": 9, "atoms_in_its_first_plane": {"W": 12}}, "on_switching": {"about": "Each polarity has its own lowest interfaces, so these include any change in their bonding or registry, which a real electrode may not follow. The effective screening length is ε₀ times the barrier's change over the displacement field's, and is negative where that bonding outweighs the imperfect screening.", "the_bottom_electrode": {"electron_barrier_with_the_polarisation_pointing_away_less_towards_it_eV": {"r²SCAN+rVV10": 0.69, "PBEsol": 0.57, "LDA": 0.55, "RPBE": 0.61, "TASK": 0.83, "the_methods_agree_in_sign": "yes", "PBEsol_on_a_finer_k-mesh": 0.57, "r²SCAN+rVV10_with_spin": 0.71}, "r²SCAN+rVV10_effective_screening_length_A": 0.054}, "the_top_electrode": {"electron_barrier_with_the_polarisation_pointing_away_less_towards_it_eV": {"r²SCAN+rVV10": -1.06, "PBEsol": -0.95, "LDA": -0.94, "RPBE": -0.99, "TASK": -1.18, "the_methods_agree_in_sign": "yes", "PBEsol_on_a_finer_k-mesh": -0.91, "r²SCAN+rVV10_with_spin": -1.04}, "r²SCAN+rVV10_effective_screening_length_A": -0.083}, "built-in_voltage_as_the_top's_electron_barrier_less_the_bottom's_interpolated_to_no_displacement_field_V": {"r²SCAN+rVV10": 0.85, "PBEsol": 0.74, "LDA": 0.72, "RPBE": 0.77, "TASK": 0.96, "the_methods_agree_in_sign": "yes"}, "mean_of_the_two_electron_barriers_upwards_less_downwards_eV": {"r²SCAN+rVV10": 0.87, "PBEsol": 0.76, "LDA": 0.75, "RPBE": 0.8, "TASK": 1.0, "the_methods_agree_in_sign": "yes"}, "energy_polarised_upwards_less_downwards_J_per_m2": {"r²SCAN+rVV10": -1.45, "PBEsol": -1.22, "LDA": -1.09, "RPBE": -1.46, "the_methods_agree_in_sign": "yes", "PBEsol_on_a_finer_k-mesh": -1.25, "r²SCAN+rVV10_with_spin": -1.45}, "r²SCAN+rVV10_voltage_on_the_top_electrode_that_would_make_both_equally_stable_to_first_order_V": 1.28}, "polarised_upwards": {"outcome": "It stays polar, with 116% of the bulk's polarisation across its middle.", "between_the_outermost_cation_planes_A": 17.61, "barriers_at_the_bottom_and_top_eV": {"HSE06's edges on r²SCAN+rVV10's line-up": {"for_electrons": [1.48, 2.54], "for_holes": [4.31, 3.25]}, "r²SCAN+rVV10": {"for_electrons": [1.06, 2.12], "for_holes": [3.57, 2.51]}, "PBEsol": {"for_electrons": [0.87, 1.83], "for_holes": [3.19, 2.23]}, "LDA": {"for_electrons": [0.83, 1.78], "for_holes": [3.18, 2.23]}, "RPBE": {"for_electrons": [0.92, 1.91], "for_holes": [3.25, 2.26]}, "TASK": {"for_electrons": [1.32, 2.49], "for_holes": [4.04, 2.87]}, "PBEsol_on_a_finer_k-mesh": {"for_electrons": [0.86, 1.82], "for_holes": [3.2, 2.24]}, "r²SCAN+rVV10_with_spin": {"for_electrons": [1.06, 2.11], "for_holes": [3.57, 2.52]}}, "upward_field_in_the_film_MV_per_cm": {"r²SCAN+rVV10": 6.0, "PBEsol": 5.5, "LDA": 5.4, "RPBE": 5.6, "TASK": 6.6}, "r²SCAN+rVV10_in_the_middle": {"upward_polarisation_of_its_structure_at_no_field_uC_per_cm2": 63.7, "upward_displacement_field_uC_per_cm2": 66.5, "strain_across_the_film_percent": -0.4}, "r²SCAN+rVV10_cation_planes_from_the_bottom": {"height_A": [0.0, 2.49, 5.02, 7.54, 10.06, 12.58, 15.07, 17.61], "cations'_offset_above_their_layer's_anions_A": [null, 0.32, 0.33, 0.33, 0.33, 0.34, 0.33, null], "that_offset_in_the_bulk_A": [0.29, 0.29, 0.29, 0.29, 0.29, 0.29, 0.29, 0.29], "states_at_the_Fermi_level_per_eV_and_cation": [0.19, 0.0078, 0.00075, 6.2e-05, 7.1e-05, 0.00047, 0.0077, 0.19], "cations'_mean_Bader_charge_e": [2.24, 2.66, 2.67, 2.67, 2.67, 2.67, 2.66, 2.29]}, "r²SCAN+rVV10_interfaces": {"bottom": {"outermost_cations_to_the_electrode's_first_plane_A": 2.8, "that_plane's_buckling_A": 0.15, "outermost_non-metals'_heights_beyond_those_cations_A": {"O": [1.42, 1.48, 1.53, 1.56, 1.7, 1.71]}, "contacts_from_the_film_to_the_electrode": [{"pair": "O–Ti", "per_nm2": 22.7, "shortest_and_mean_A": [2.07, 2.15]}, {"pair": "Zr–Ti", "per_nm2": 13.9, "shortest_and_mean_A": [2.95, 3.49]}, {"pair": "Hf–Ti", "per_nm2": 13.9, "shortest_and_mean_A": [2.96, 3.48]}], "Bader_charge_of_the_electrode's_nearer_half_e_per_nm2": 6.2, "outermost_non-metals'_mean_Bader_charges_e": {"O": -1.4}, "search": "PET-MAD relaxed 192 structures, and DFT tried 4. In J/m² over the chosen one they had 0.05, 0.00, 0.08, 0.08 in r²SCAN+rVV10, roughly, and -0.01, 0.00, 0.02, 0.09 on PET-MAD."}, "top": {"outermost_cations_to_the_electrode's_first_plane_A": 2.59, "that_plane's_buckling_A": 0.11, "outermost_non-metals'_heights_beyond_those_cations_A": {"O": [0.48, 0.48, 0.48, 0.5, 0.5, 0.5]}, "contacts_from_the_film_to_the_electrode": [{"pair": "O–W", "per_nm2": 7.6, "shortest_and_mean_A": [2.06, 2.06]}, {"pair": "Zr–W", "per_nm2": 18.9, "shortest_and_mean_A": [2.86, 3.39]}, {"pair": "Hf–W", "per_nm2": 18.9, "shortest_and_mean_A": [2.89, 3.41]}], "Bader_charge_of_the_electrode's_nearer_half_e_per_nm2": -0.46, "outermost_non-metals'_mean_Bader_charges_e": {"O": -1.24}, "search": "PET-MAD relaxed 192 structures, and DFT tried 4. In J/m² over the chosen one they had 0.00, 0.22, 0.23, 0.20 in r²SCAN+rVV10, roughly, and 0.00, 0.05, 0.13, 0.17 on PET-MAD."}}, "r²SCAN+rVV10_structure": {"formula": "O96Hf24Zr24W60N78Ti40", "cell_A": [[5.245, 0.0, 0.0], [0.005, 15.105, 0.0], [0.272, -4.45, 44.282]], "only_these_atoms_are_printed": "those from 0.7 Å inside the outermost cations' planes to 3.7 Å outside", "atoms_x_y_z_A": "Ti 3.40 12.00 -2.89; Ti 0.80 10.48 -2.86; Ti 0.73 13.53 -2.85; Ti 0.77 4.49 -2.81; Ti 3.42 2.89 -2.80; Ti 3.27 15.01 -2.79; Ti 0.67 1.43 -2.78; Ti 3.31 9.00 -2.77; Ti 3.37 5.96 -2.75; Ti 0.76 7.47 -2.73; O 1.70 12.04 -1.71; O 4.32 10.56 -1.70; O 4.22 1.30 -1.56; O 1.44 14.96 -1.53; O 4.12 13.56 -1.48; O 1.44 9.06 -1.42; Hf 5.09 15.01 -0.06; Zr 2.51 7.56 -0.03; Zr 2.55 2.46 -0.02; Hf 5.17 4.97 -0.01; Hf 5.19 9.93 0.05; Zr 2.57 12.57 0.07; O 3.45 5.90 0.61; O 0.80 1.52 0.68; O 0.82 6.60 0.70; Hf 0.25 2.59 17.59; Hf 0.25 7.62 17.59; Hf 0.25 12.66 17.59; Zr 2.87 14.91 17.62; Zr 2.87 4.84 17.62; Zr 2.87 9.87 17.63; O 4.37 1.04 18.09; O 4.37 6.07 18.09; O 4.37 11.11 18.09; O 1.74 1.36 18.10; O 1.74 6.39 18.10; O 1.74 11.42 18.10; W 4.32 6.19 20.14; W 4.32 11.23 20.14; W 4.32 1.16 20.14; W 1.69 6.24 20.16; W 1.69 1.21 20.16; W 1.69 11.28 20.17; W 2.98 3.67 20.23; W 2.99 13.74 20.23; W 2.98 8.71 20.24; W 0.38 3.69 20.25; W 0.38 8.73 20.25; W 0.38 13.76 20.25"}}, "polarised_downwards": {"outcome": "It stays polar, with 88% of the bulk's polarisation across its middle, though at a face it became distorted.", "between_the_outermost_cation_planes_A": 17.46, "barriers_at_the_bottom_and_top_eV": {"HSE06's edges on r²SCAN+rVV10's line-up": {"for_electrons": [0.79, 1.49], "for_holes": [4.94, 4.24]}, "r²SCAN+rVV10": {"for_electrons": [0.37, 1.06], "for_holes": [4.21, 3.51]}, "PBEsol": {"for_electrons": [0.29, 0.88], "for_holes": [3.71, 3.12]}, "LDA": {"for_electrons": [0.28, 0.84], "for_holes": [3.67, 3.11]}, "RPBE": {"for_electrons": [0.31, 0.93], "for_holes": [3.81, 3.19]}, "TASK": {"for_electrons": [0.5, 1.32], "for_holes": [4.81, 3.99]}, "PBEsol_on_a_finer_k-mesh": {"for_electrons": [0.29, 0.91], "for_holes": [3.71, 3.1]}, "r²SCAN+rVV10_with_spin": {"for_electrons": [0.35, 1.07], "for_holes": [4.22, 3.51]}}, "upward_field_in_the_film_MV_per_cm": {"r²SCAN+rVV10": 4.0, "PBEsol": 3.4, "LDA": 3.2, "RPBE": 3.6, "TASK": 4.7}, "r²SCAN+rVV10_in_the_middle": {"upward_polarisation_of_its_structure_at_no_field_uC_per_cm2": -48.2, "upward_displacement_field_uC_per_cm2": -46.4, "strain_across_the_film_percent": 0.3}, "r²SCAN+rVV10_cation_planes_from_the_bottom": {"height_A": [0.0, 2.31, 4.82, 7.36, 9.89, 12.43, 14.96, 17.46], "cations'_offset_above_their_layer's_anions_A": [null, -0.17, -0.26, -0.26, -0.26, -0.26, -0.25, null], "that_offset_in_the_bulk_A": [-0.29, -0.29, -0.29, -0.29, -0.29, -0.29, -0.29, -0.29], "states_at_the_Fermi_level_per_eV_and_cation": [0.32, 0.054, 0.012, 0.00091, 0.00021, 0.00082, 0.01, 0.13], "nearest_phase_of_each_pair_of_neighbouring_layers": ["distorted", "polar downwards", "polar downwards", "polar downwards", "polar downwards", "polar downwards", "polar downwards"], "cations'_mean_Bader_charge_e": [1.96, 2.54, 2.64, 2.67, 2.67, 2.67, 2.67, 2.39]}, "r²SCAN+rVV10_interfaces": {"bottom": {"outermost_cations_to_the_electrode's_first_plane_A": 2.63, "that_plane's_buckling_A": 0.19, "outermost_non-metals'_heights_beyond_those_cations_A": {"O": [1.25, 1.27, 1.27, 1.28, 1.46, 1.55]}, "contacts_from_the_film_to_the_electrode": [{"pair": "O–Ti", "per_nm2": 22.7, "shortest_and_mean_A": [2.09, 2.18]}, {"pair": "Hf–Ti", "per_nm2": 12.6, "shortest_and_mean_A": [2.87, 3.27]}, {"pair": "Zr–Ti", "per_nm2": 13.9, "shortest_and_mean_A": [2.88, 3.37]}], "the_film_is_reconstructed_here": "Its atoms under the outermost cations lie up to 0.9 Å from the bulk's sites.", "Bader_charge_of_the_electrode's_nearer_half_e_per_nm2": 5.89, "outermost_non-metals'_mean_Bader_charges_e": {"O": -1.41}, "search": "PET-MAD relaxed 192 structures, and DFT tried 4. In J/m² over the chosen one they had 0.00, 0.08, 0.08, 0.11 in r²SCAN+rVV10, roughly, and 0.00, 0.01, 0.04, 0.08 on PET-MAD."}, "top": {"outermost_cations_to_the_electrode's_first_plane_A": 2.82, "that_plane's_buckling_A": 0.15, "outermost_non-metals'_heights_beyond_those_cations_A": {"O": [1.23, 1.26, 1.26, 1.35, 1.62, 1.64]}, "contacts_from_the_film_to_the_electrode": [{"pair": "O–W", "per_nm2": 22.7, "shortest_and_mean_A": [2.1, 2.18]}, {"pair": "Hf–W", "per_nm2": 13.9, "shortest_and_mean_A": [2.87, 3.49]}, {"pair": "Zr–W", "per_nm2": 12.6, "shortest_and_mean_A": [2.94, 3.29]}], "Bader_charge_of_the_electrode's_nearer_half_e_per_nm2": 3.32, "outermost_non-metals'_mean_Bader_charges_e": {"O": -1.24}, "search": "PET-MAD relaxed 192 structures, and DFT tried 4. In J/m² over the chosen one they had 0.09, 0.00, 0.10, 0.06 in r²SCAN+rVV10, roughly, and -0.00, 0.00, 0.02, 0.03 on PET-MAD."}}, "r²SCAN+rVV10_structure": {"formula": "O96Hf24Zr24Ti40N78W60", "cell_A": [[5.245, 0.0, 0.0], [0.005, 15.105, 0.0], [0.029, 2.847, 44.19]], "only_these_atoms_are_printed": "those from 0.7 Å inside the outermost cations' planes to 3.7 Å outside", "atoms_x_y_z_A": "N 2.92 7.58 -3.69; N 0.25 9.10 -3.69; Ti 3.78 0.06 -2.73; Ti 1.13 1.56 -2.70; Ti 1.13 13.64 -2.67; Ti 3.69 3.08 -2.66; Ti 1.16 7.60 -2.64; Ti 3.80 6.03 -2.63; Ti 1.08 4.60 -2.60; Ti 3.65 12.13 -2.58; Ti 3.75 9.07 -2.58; Ti 1.11 10.61 -2.54; O 2.01 0.06 -1.55; O 4.61 1.56 -1.46; O 4.48 13.82 -1.28; O 1.93 12.13 -1.27; O 1.91 3.14 -1.27; O 4.57 4.40 -1.25; Zr 2.77 5.02 -0.13; Hf 0.19 12.45 -0.03; Zr 2.74 10.11 -0.03; Hf 0.22 2.78 -0.01; Hf 0.11 7.74 0.02; Zr 3.08 15.03 0.18; Hf 0.19 10.19 17.33; Zr 2.85 12.61 17.42; Hf 0.16 0.05 17.47; Hf 0.16 5.03 17.49; Zr 2.82 7.55 17.52; Zr 2.78 2.50 17.55; O 4.44 1.52 18.70; O 4.45 11.55 18.72; O 4.45 6.54 18.72; O 1.78 11.44 18.82; O 3.18 9.05 19.08; O 0.50 9.15 19.10; W 4.46 3.08 20.21; W 3.12 0.63 20.22; W 0.54 0.64 20.25; W 1.84 3.15 20.26; W 4.44 13.23 20.26; W 3.16 5.63 20.29; W 1.82 13.19 20.29; W 3.16 10.81 20.31; W 0.50 5.60 20.32; W 1.82 8.01 20.34; W 4.50 7.99 20.34; W 0.45 10.85 20.36"}}, "notes_on_the_results": {"doubts": ["The top electrode is strained by up to 7.2%."]}, "run_times": ["r²SCAN+rVV10 relaxation of the film's bulk crystal in VASP (12 atoms): 974 s on 32 vCPUs (AMD EPYC).", "r²SCAN+rVV10, PBEsol, LDA, RPBE, TASK band edges of the film's bulk crystal in VASP (12 atoms): 110 s on 32 vCPUs (AMD EPYC).", "HSE06 band edges of the film's bulk crystal in VASP (12 atoms): 2,856 s on 32 vCPUs (AMD EPYC).", "r²SCAN+rVV10 Berry phases and PBEsol optical permittivity of the film's bulk crystal in VASP (12 atoms): 1,084 s on 32 vCPUs (AMD EPYC).", "r²SCAN+rVV10 relaxation of an electrode's bulk crystal in VASP, 2 runs (4 to 8 atoms): 289 to 752 s each on 16 vCPUs (AMD EPYC, Intel Xeon).", "search for an interface's structure with the learned potential PET-MAD, 4 runs (142 to 180 atoms): 701 to 1,122 s each on 32 vCPUs (AMD EPYC, Intel Xeon).", "first relaxation of a capacitor with the learned potential PET-MAD, 16 runs (178 to 322 atoms): 16 to 47 s each on 8 vCPUs (AMD EPYC, Intel Xeon).", "r²SCAN+rVV10 relaxation of a capacitor in VASP, with steps from PET-MAD, 20 runs (178 to 322 atoms): 2,825 to 20,865 s each on 32 vCPUs (AMD EPYC, Intel Xeon).", "search for the contact between two electrodes with the learned potential PET-MAD (178 atoms): 121 s on 32 vCPUs (AMD EPYC).", "r²SCAN+rVV10 single point of a capacitor in VASP, with Bader charges by critic2, 2 runs (322 atoms): 6,444 to 7,266 s each on 32 vCPUs (AMD EPYC).", "PBEsol, LDA, RPBE single points of a capacitor in VASP, 2 runs (322 atoms): 5,304 to 8,769 s each on 32 vCPUs (AMD EPYC).", "PBEsol single point of a capacitor in VASP, 2 runs (322 atoms): 5,937 to 10,838 s each on 32 vCPUs (AMD EPYC, Intel Xeon).", "r²SCAN+rVV10 single point of a capacitor with spin in VASP, 2 runs (322 atoms): 16,351 to 16,508 s each on 32 vCPUs (AMD EPYC).", "TASK single point of a capacitor in VASP, 2 runs (322 atoms): 4,640 to 6,884 s each on 32 vCPUs (AMD EPYC, Intel Xeon).", "r²SCAN+rVV10 band edges and Berry phase of a crystal that repeats the film's middle in VASP, 2 runs (12 atoms): 84 to 102 s each on 32 vCPUs (AMD EPYC, Intel Xeon)."]}